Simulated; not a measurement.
{"formula": "C10H10Br2HgN6O2", "space_group": "P-1", "property": "electric field gradients and quadrupole couplings", "method": {"name": "r²SCAN+rVV10", "program": "dft", "known_error": "These runs use's own PAW data, which differ from the ground state's."}, "notes": ["The gradients are for atoms at rest. Vzz is the tensor's principal value of largest size. A coupling is the size of eQVzz/h, for the isotope's tabulated quadrupole moment Q (Stone, IAEA, INDC(NDS)-0833, 2021). A site's number counts its element's sites in the structure's order.", "Spin–orbit coupling is left out, which can move the gradients at and beside Hg. In our tests it moved some heavy elements' by next to nothing, and Bi's in Bi₂Se₃ by over half.", "We haven't compared a gradient at Hg with measurement, so the known error doesn't cover it.", "Our tests had no ²H, and no ¹⁴N in a molecule. Where water or a CH₃, NH₃ or NH₄ group turns, a measured coupling is an average, and can be far smaller.", "The remaining notes are on the crystal's structure and ground state.", "The gap in r²SCAN+rVV10 is typically 20 to 30% too narrow, by our tests."], "structure": {"cell": {"a": 3.863, "b": 6.404, "c": 14.736, "alpha": 102.13, "beta": 93.23, "gamma": 98.31}, "sites": [["Hg", "1a", 0, 0, 0], ["C", "2i", 0.1064, 0.4814, 0.7077], ["C", "2i", 0.1039, 0.5785, 0.8016], ["C", "2i", 0.1227, 0.1423, 0.2395], ["C", "2i", 0.1258, 0.2416, 0.3331], ["C", "2i", 0.2785, 0.1362, 0.4042], ["O", "2i", 0.409, 0.9701, 0.3769], ["N", "2i", 0.0094, 0.2327, 0.1725], ["N", "2i", 0.0078, 0.4291, 0.3599], ["N", "2i", 0.2727, 0.2306, 0.4932], ["H", "2i", 0.2022, 0.3285, 0.6874], ["H", "2i", 0.1954, 0.5049, 0.8565], ["H", "2i", 0.1575, 0.3635, 0.5128], ["H", "2i", 0.2169, -0.0108, 0.2189], ["H", "2i", 0.3842, 0.1629, 0.5426], ["Br", "2i", 0.3769, 0.749, 0.0586]], "relaxed_in": "r²SCAN+rVV10", "starting_structure": "a measured one from the Crystallography Open Database"}, "values": {"sites": {"Hg": {"Vzz_1e21_V_per_m2": -30.9, "asymmetry": 0.35, "Vzz_axis": "towards a neighbouring Br", "isotope": "201Hg", "quadrupole_coupling_size_MHz": 289, "highest_NQR_line_MHz": 148}, "C1": {"Vzz_1e21_V_per_m2": 3.36, "asymmetry": 0.57}, "C2": {"Vzz_1e21_V_per_m2": 3.72, "asymmetry": 0.59}, "C3": {"Vzz_1e21_V_per_m2": 3.81, "asymmetry": 0.6}, "C4": {"Vzz_1e21_V_per_m2": 2.75, "asymmetry": 0.52}, "C5": {"Vzz_1e21_V_per_m2": 3.78, "asymmetry": 0.17}, "O": {"Vzz_1e21_V_per_m2": -13.8, "asymmetry": 0.42, "isotope": "17O", "quadrupole_coupling_size_MHz": 8.53, "highest_NQR_line_MHz": 2.48}, "N1": {"Vzz_1e21_V_per_m2": -9.14, "asymmetry": 0.53, "isotope": "14N", "quadrupole_coupling_size_MHz": 4.52, "highest_NQR_line_MHz": 3.99}, "N2": {"Vzz_1e21_V_per_m2": -10.1, "asymmetry": 0.49, "isotope": "14N", "quadrupole_coupling_size_MHz": 5.01, "highest_NQR_line_MHz": 4.37}, "N3": {"Vzz_1e21_V_per_m2": -5.35, "asymmetry": 0.37, "isotope": "14N", "quadrupole_coupling_size_MHz": 2.64, "highest_NQR_line_MHz": 2.23}, "H1": {"Vzz_1e21_V_per_m2": 2.63, "asymmetry": 0.09, "isotope": "2H", "quadrupole_coupling_size_MHz": 0.181, "highest_NQR_line_MHz": 0.14}, "H2": {"Vzz_1e21_V_per_m2": 2.61, "asymmetry": 0.07, "isotope": "2H", "quadrupole_coupling_size_MHz": 0.18, "highest_NQR_line_MHz": 0.138}, "H3": {"Vzz_1e21_V_per_m2": 3.34, "asymmetry": 0.15, "isotope": "2H", "quadrupole_coupling_size_MHz": 0.231, "highest_NQR_line_MHz": 0.182}, "H4": {"Vzz_1e21_V_per_m2": 2.6, "asymmetry": 0.04, "isotope": "2H", "quadrupole_coupling_size_MHz": 0.18, "highest_NQR_line_MHz": 0.137}, "H5": {"Vzz_1e21_V_per_m2": 2.71, "asymmetry": 0.2, "isotope": "2H", "quadrupole_coupling_size_MHz": 0.187, "highest_NQR_line_MHz": 0.15}, "Br": {"Vzz_1e21_V_per_m2": 31.4, "asymmetry": 0.48, "isotope": "79Br", "quadrupole_coupling_size_MHz": 234, "highest_NQR_line_MHz": 122}}}, "ground_state": {"method": "r²SCAN+rVV10", "program": "dft", "energy_above_hull_meV_per_atom": 210, "magnetic_order": "none"}, "notes_on_the_results": {"notes": ["The remaining notes are on the crystal's structure and ground state.", "Its volume ends 7% smaller than in the measured structure from which it began. The calculation leaves out thermal and zero-point expansion."]}, "run_times": {"this_property": ["r²SCAN+rVV10 single point with electric field gradients (31 atoms, 120 k-points): 1.8 min on 4 vCPUs (Intel Xeon)."]}}